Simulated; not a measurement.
{"formula": "K3HoV2O8", "space_group": "P-3m1", "property": "dielectric response", "method": {"name": "r²SCAN perturbation theory, at 0 K", "program": "our DFT code", "known_error": "In our tests against measurements, in r²SCAN, electronic permittivities under 5, in transition metals' compounds, were typically 10% off (4 crystals); in oxides with 4f in the core, three electronic ones were within 7%."}, "notes": ["The indices and the reflectance, at normal incidence, hold well below the gap and above the vibrations, and the polarisability is by Clausius and Mossotti's relation. A single permittivity is a mean over directions, and the single index and the reflectance follow from the mean electronic permittivity. The principal indices are listed lowest first, and the birefringence is their spread.", "Tensors have x along a and y in the plane of a and b, and a Born tensor is that of the atom at its site's listed position, with a row for each direction of the field. An element's sites are numbered in the structure's order.", "The listed frequencies are harmonic, at Γ and transverse, with each degenerate set given once. Stability away from Γ wasn't calculated.", "The remaining notes are on the crystal's structure and ground state.", "Ho is calculated as trivalent, with its 4f electrons held in the core, so their moment and levels are left out. Its PAW file is pslibrary's, regenerated with an added f projector that was set by agreement with VASP.", "The gap in r²SCAN is usually too narrow, but the 4f levels that are left out, above all Pr's and Tb's, can really lie inside a wide gap, and make the real one narrower still."], "caution": "Some of these results are doubtful; see the notes after them.", "values": {"static_permittivity": null, "electronic_permittivity": 3.17, "ionic_permittivity": null, "refractive_index": 1.78, "principal_refractive_indices": [1.773, 1.783, 1.783], "birefringence": 0.01, "reflectance_below_the_gap": 0.079, "electronic_polarisability_Å3_per_formula_unit": 22.7, "static_permittivity_tensor": null, "electronic_permittivity_tensor": [[3.18, 0, 0], [0, 3.18, 0], [0, 0, 3.14]], "born_charges_e": [{"site": "K1", "mean": 1.23, "tensor": [[1.25, 0, 0], [0, 1.25, 0], [0, 0, 1.19]]}, {"site": "K2", "mean": 1.18, "tensor": [[1.12, 0, 0], [0, 1.12, 0], [0, 0, 1.32]]}, {"site": "Ho", "mean": 4.91, "tensor": [[5.17, 0, 0], [0, 5.17, 0], [0, 0, 4.4]]}, {"site": "V", "mean": 3.59, "tensor": [[3.58, 0, 0], [0, 3.58, 0], [0, 0, 3.61]]}, {"site": "O1", "mean": -1.53, "tensor": [[-0.7, 0, 0], [0, -0.7, 0], [0, 0, -3.18]]}, {"site": "O2", "mean": -2.1, "tensor": [[-3.05, 1.12, -1.16], [1.12, -1.75, 0.67], [-0.95, 0.55, -1.52]]}], "infrared_active_frequencies_cm-1": [29, 102, 119, 131, 148, 173, 223, 310, 369, 379, 760, 840, 952], "permittivity_that_each_adds": null, "other_optical_frequencies_cm-1": [37, 81, 124, 126, 129, 165, 218, 337, 379, 390, 770, 909, 966], "highest_polar_longitudinal_frequency_cm-1": 1011}, "structure": {"cell": {"a": 5.902, "c": 7.51}, "sites": [["K", "1a", 0, 0, 0], ["K", "2d", "1/3", "2/3", 0.3182], ["Ho", "1b", 0, 0, 0.5], ["V", "2d", "1/3", "2/3", 0.7599], ["O", "2d", "1/3", "2/3", 0.9789], ["O", "6i", 0.1746, 0.8254, 0.6779]], "relaxed_in": "r²SCAN", "starting_structure": "a calculated one from the Open Quantum Materials Database"}, "ground_state": {"method": "r²SCAN", "program": "our DFT code", "energy_above_hull_meV_per_atom": 0, "magnetic_order_without_4f_moments": "none"}, "notes_on_the_results": {"notes": ["The static permittivity is too unsure to count as a result. It rests on a polar vibration so soft, at 29 cm⁻¹, that a small error in the forces would change it by more than a fifth. As calculated, the static permittivity would be 19.0 in the plane of a and b and 7.53 along c, with a mean of 15.2. The polar vibrations' mean frequency, weighted by what each adds and taken over inverse squares, is only roughly 41 cm⁻¹.", "The lowest optical vibration's kinetic energy is 74% K and 22% O, and the highest one's 70% O and 30% V.", "The structure's symmetry forbids piezoelectricity."]}, "run_times": {"this_property": ["Our DFT code, r²SCAN DFPT Γ-point phonons, permittivity and Born charges with their ground state (14 atoms, 48 k-points): 3.4 min on 16 vCPUs (AMD EPYC)."]}}